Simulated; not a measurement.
{"property": "hyperfine couplings of a paramagnetic defect, as ESR and ENDOR would see them", "host": "Hf₀.₅Zr₀.₅O₂ in hafnia's polar orthorhombic form, with Hf and Zr in alternate (001) planes", "formula": "HfZrO4", "defect": "Co on a site of Hf", "symbol": "Co_Hf", "charge": 1, "spin_S": "1", "method": "Every coupling is calculated by DFT, and not measured, in the plane-wave PAW program VASP 6.6.1 (a patched build), with the tensors as in Szász, Hornos, Marsman and Gali (Phys. Rev. B 88, 075202). Each is under its method's name: the screened hybrid HSE06; DD-PBE0, an unscreened hybrid with a share of 1/ε∞ = 0.205 of exact exchange (with ε∞ from r²SCAN in our DFT code); the meta-GGA r²SCAN; or the GGA PBEsol. With less exact exchange a trapped carrier tends to spread further. The cell has 144 sites, on r²SCAN's lattice from our DFT code, with the Γ point alone, a cutoff of 400 eV and the PAW files Co_pv, Hf_sv, O and Zr_sv_GW. The starting structure and the spin came from an earlier search over sites, shapes and spins, in r²SCAN and HSE06 in our DFT code. HSE06 relaxed it at that spin, aiming at forces under 0.05 eV/Å. Each method was then made self-consistent at that one structure and spin, from HSE06's orbitals. The contact term includes VASP's perturbative term for the core's polarisation at Co and O, which VASP finds with a GGA's potential in every method. It leaves out the frozen core's polarisation at Hf and Zr. No quadrupole coupling is given for Hf, as the field gradient there depends too much on the PAW file or on spin–orbit coupling. No zero-field splitting is given, since this method can't give one for spins on heavier atoms or on separate anions. The calculation is scalar-relativistic, with no spin–orbit coupling, and so has no g shift and no orbital term. It has no vibrations either. Nuclear spins, moments and abundances are from EasySpin's table, after Stone (IAEA INDC(NDS)-0658 and 0650).", "lab_check": "For transition-metal guests' own nuclei, the method missed its check against 28 measured couplings: HSE06's median error in a coupling's size was 39%, with 8 within 30%. DD-PBE0's was 39%, r²SCAN's 51% and PBEsol's 48%. Even the 16 d³ and d⁵ ions of V to Fe, which have little orbital moment, were all too small in size in HSE06, by 30 to 57%. The 5 d⁷ and d⁸ ions of Co, Ni and Cu, whose orbital term is left out, were all too large, by 15 to 216%. For nuclei other than transition-metal guests' own, the method passed its check against 73 measured couplings of 45 centres: HSE06's median error in a coupling's size was 7%, with 65 within 30%. DD-PBE0's was 7%, r²SCAN's 10% and PBEsol's 19%. HSE06's median error in 16 measured quadrupole couplings' sizes was 8%, and 58 of 71 centres had the point group of their source's model. Signs weren't checked, and many of the measured values were read from abstracts or from others' tables. Another 8 measured centres have no finished calculation.", "known_error": "In tests in HSE06 on a few centres, the largest coupling of the atom with the most spin changed by up to 7% in a cell twice as large (5 centres, in SiC, AlN, Si₃N₄ and HfO₂), by up to 3% with a higher cutoff and finer grids (9 centres), and by under 1% when relaxed further (10). In the first two of those tests, weaker couplings changed by up to 11% and 6%. All of those were at the Γ point. For five more centres in smaller cells of InGaZnO₄, In₂O₃ and ZnO, three of them at a mean-value point, the higher cutoff and finer grids changed none by over 4%. In narrower gaps the spin reaches further, and the errors are larger: for Se⁺ in Si, in PBEsol, 512 sites on a mesh changed the nearest Si's coupling by about 20%, and a weaker one by over a factor of two. Each PAW file was tested on a few small radicals or free ions, against all-electron X2C in PySCF in the same functional, with the coupling's operator by our own code. Each isotope below has VASP's error in a for the worst test with s-like spin, and for the worst with pure p or d spin, whose a comes from polarisation alone, where there was such a test. Those errors are percentages of the all-electron HSE06 value, and a positive one lies on the side away from zero. With p or d spin, much of r²SCAN's and PBEsol's difference from HSE06 in a is this error in the core's treatment, so b and the atoms' spins compare the functionals more fairly. The field gradients weren't tested in that way. Quadrupole couplings of B, Zn, Ga, Ge and In may be somewhat off. Searching 47 defects again, with three times the random moves, found a state that was over 0.1 eV lower at 5 of their 154 stable charges (3%), all in oxides.", "definitions": "Couplings are for H = S·A·I, with the state's whole spin S, and include the sign of the isotope's magnetic moment. The isotropic part a is the contact term. The axial part b is half of the dipolar principal value of largest size, so an axial tensor has a + 2b along its axis and a − b across it. At g = 2, 28.0 MHz splits a line by 1 mT. Vzz is the electric field gradient's principal value of largest size, and η is |Vxx − Vyy|/|Vzz|. In the methods other than HSE06, b and Vzz are from the principal values whose axes lie nearest to HSE06's. An atom's spin is the net spin, in electrons, of all the space that is nearer to it than to any other atom, so a vacancy's is shared among its neighbours. The parts by angular momentum are those within its PAW sphere, which misses much of a diffuse orbital and can take in some of a neighbour's. Places are in Å from the defect's middle. They and the axes are in the Cartesian frame of the primitive cell below. A small v is a vacancy.", "notes": ["The search met a lower state, at this charge or another, in which the host had rearranged further or another defect had formed. That state wasn't taken as a start.", "Another state, with S = 3, was relaxed too, and in HSE06 lies 0.09 eV above this one, which is too close to tell which is the ground state.", "In PBEsol the spin on its main atom has another shape than in HSE06, so the electronic state there is probably another one.", "Spin lies in the d shell of Co. Except in high-spin d⁵ and octahedral d³, the missing orbital term can change its couplings by up to a factor of three, or even their sign.", "A small a of Zr is rough, and wasn't used in finding the point group. The couplings were calculated with VASP's fine grid doubled. "], "structure_in_HSE06": {"in_words": "One Co lies 0.39 Å from a 7-fold site of Hf, with 6 O at 1.85 to 1.95 Å.", "atoms_as_element_x_y_z_spin": ["Co 0.00 0.00 0.00 1.15", "O 0.24 -1.03 1.52 0.00", "O 1.01 1.23 1.00 -0.07", "O -1.00 -1.35 -0.88 0.87", "O -1.46 0.93 0.85 -0.03", "O 1.40 -1.04 -0.85 0.02", "O 0.64 1.19 -1.41 0.01", "O -2.07 1.12 -1.68 0.02"]}, "spin_on_all_atoms_by_element": {"HSE06": {"Co": 1.15, "Hf": 0.0, "O": 0.86, "Zr": 0.0}, "DD-PBE0": {"Co": 1.07, "Hf": -0.01, "O": 0.93, "Zr": 0.0}, "r²SCAN": {"Co": 0.97, "Hf": -0.01, "O": 1.04, "Zr": 0.0}, "PBEsol": {"Co": 1.0, "Hf": -0.01, "O": 1.0, "Zr": 0.0}}, "isotopes": {"⁵⁹Co": {"I": "7/2", "γ/2π_MHz/T": 10.077, "Q_barn": 0.42, "natural_abundance_percent": 100.0, "tests_on_radicals": {"with pure d spin": {"all_electron_a_in_HSE06_MHz": -307, "VASP's_error_percent": {"HSE06": 6, "r²SCAN": 34, "PBEsol": 7}}}}, "¹⁷O": {"I": "5/2", "γ/2π_MHz/T": -5.774, "Q_barn": -0.0256, "natural_abundance_percent": 0.038, "tests_on_radicals": {"with s-like spin": {"all_electron_a_in_HSE06_MHz": -275, "VASP's_error_percent": {"HSE06": 3, "r²SCAN": 15, "PBEsol": 6}}, "with pure p spin": {"all_electron_a_in_HSE06_MHz": -58.8, "VASP's_error_percent": {"HSE06": 5, "r²SCAN": 69, "PBEsol": 19}}, "VASP's_error_in_b_in_HSE06_percent": 2}}, "⁹¹Zr": {"I": "5/2", "γ/2π_MHz/T": -3.975, "Q_barn": -0.176, "natural_abundance_percent": 11.22, "tests_on_radicals": {"with pure d spin": {"all_electron_a_in_HSE06_MHz": 241, "VASP's_error_percent": {"HSE06": 16, "r²SCAN": 58}}, "with s-like spin": {"all_electron_a_in_HSE06_MHz": -255, "VASP's_error_percent": {"HSE06": -12, "r²SCAN": -9, "PBEsol": -10}}, "VASP's_error_in_b_in_HSE06_percent": 0}}, "¹⁷⁷Hf": {"I": "7/2", "γ/2π_MHz/T": 1.728, "Q_barn": 3.37, "natural_abundance_percent": 18.6, "tests_on_radicals": {"with pure d spin": "none", "with s-like spin": {"all_electron_a_in_HSE06_MHz": 511, "VASP's_error_percent": {"HSE06": 10, "r²SCAN": 10, "PBEsol": 12}}, "VASP's_error_in_b_in_HSE06_percent": -7}}}, "about_the_shells": "No symmetry was imposed on the runs. The approximate point group has those of the crystal's operations that keep the nearby atoms within 0.07 Å (0.2 Å in a flexible network, if its bonds match), and the main spins and their couplings within 15%, in HSE06 or on a mesh if one was run. Spins and tensors are averaged over it, since the supercell and its k-point often have less symmetry than the defect. Where they split like nuclei by more than that, the group found is too low. A shell is the nuclei of one element that lie about as far from the defect's middle and whose principal values match within about 5% of the largest, by symmetry or by chance. Its values are their mean, and its place, neighbours and axis are those of one of them. Only the defect's own atoms, those with the most spin and the most strongly coupled are given, and none that lies nearly as close to the defect's image in the next cell. The values are for one frozen structure, whose spin can be gathered on fewer atoms than ESR finds. A real centre that hops or tunnels between like distortions shows their average, and one on another of the host's sites may differ.", "approximate_point_group": "C1", "shells": [{"nucleus": "⁵⁹Co", "count": 1, "role": "the defect's own and the one with the most spin in HSE06", "place_Å": "0.00 0.00 0.00", "neighbours": "6 O at 1.85 to 1.95 Å", "spin_on_each_atom": {"HSE06": 1.146, "DD-PBE0": 1.074, "r²SCAN": 0.972, "PBEsol": 1.002}, "spin_in_its_sphere_in_HSE06": {"s": 0.004, "p": 0.014, "d": 1.113}, "isotropic_a_MHz": {"HSE06": -77.2, "DD-PBE0": -79.5, "r²SCAN": -77.9, "PBEsol": -84.2}, "core's_part_of_a_in_HSE06_MHz": -149, "axial_b_MHz": {"HSE06": -69.7, "DD-PBE0": -69.7, "r²SCAN": -51.0, "PBEsol": -57.7}, "principal_values_in_HSE06_MHz": [-217, -23.3, 8.27], "axis_of_b_in_HSE06": "0.02 0.75 0.66", "quadrupole_coupling_eQVzz/h_MHz": {"HSE06": -121, "DD-PBE0": -119, "r²SCAN": -104, "PBEsol": -85.4}, "η_in_HSE06": 0.41}, {"nucleus": "¹⁷O", "count": 1, "place_Å": "-1.00 -1.35 -0.88", "from_the_nearest_atom_with_the_most_spin_Å": 1.89, "neighbours": "1 Co at 1.89 Å, 1 Zr at 2.48 Å and 1 Hf at 2.55 Å", "spin_on_each_atom": {"HSE06": 0.871, "DD-PBE0": 0.854, "r²SCAN": 0.801, "PBEsol": 0.659}, "spin_in_its_sphere_in_HSE06": {"s": 0.013, "p": 0.705}, "isotropic_a_MHz": {"HSE06": -29.6, "DD-PBE0": -27.2, "r²SCAN": -51.7, "PBEsol": -14.2}, "core's_part_of_a_in_HSE06_MHz": 56.6, "axial_b_MHz": {"HSE06": -64.0, "DD-PBE0": -62.3, "r²SCAN": -56.6, "PBEsol": -36.0}, "principal_values_in_HSE06_MHz": [-158, 37.0, 31.6], "axis_of_b_in_HSE06": "0.82 -0.53 0.19", "quadrupole_coupling_eQVzz/h_MHz": {"HSE06": -12.6, "DD-PBE0": -12.1, "r²SCAN": -10.3, "PBEsol": -4.73}, "η_in_HSE06": 0.72}, {"nucleus": "¹⁷O", "count": 1, "place_Å": "1.40 -1.04 -0.85", "from_the_nearest_atom_with_the_most_spin_Å": 1.94, "neighbours": "1 Co at 1.94 Å, 1 Hf at 2.07 Å and 1 Zr at 2.20 Å", "spin_on_each_atom": {"HSE06": 0.024, "DD-PBE0": 0.04, "r²SCAN": 0.054, "PBEsol": 0.005}, "spin_in_its_sphere_in_HSE06": {"s": 0.002, "p": 0.022}, "isotropic_a_MHz": {"HSE06": -8.14, "DD-PBE0": -7.99, "r²SCAN": -8.4, "PBEsol": -3.15}, "core's_part_of_a_in_HSE06_MHz": 1.93, "axial_b_MHz": {"HSE06": -7.67, "DD-PBE0": -8.0, "r²SCAN": -8.13, "PBEsol": -2.99}, "principal_values_in_HSE06_MHz": [-23.5, -5.04, 4.1], "axis_of_b_in_HSE06": "0.93 0.34 0.11", "quadrupole_coupling_eQVzz/h_MHz": {"HSE06": -6.54, "DD-PBE0": -6.41, "r²SCAN": -6.2, "PBEsol": -6.55}, "η_in_HSE06": 0.31}, {"nucleus": "¹⁷O", "count": 1, "place_Å": "0.24 -1.03 1.52", "from_the_nearest_atom_with_the_most_spin_Å": 1.85, "neighbours": "1 Co at 1.85 Å and 2 Zr at 2.09 to 2.21 Å", "spin_on_each_atom": {"HSE06": -0.004, "DD-PBE0": 0.015, "r²SCAN": 0.046, "PBEsol": 0.063}, "spin_in_its_sphere_in_HSE06": {"s": 0.001, "p": -0.006}, "isotropic_a_MHz": {"HSE06": -3.91, "DD-PBE0": -4.17, "r²SCAN": -5.74, "PBEsol": -5.04}, "core's_part_of_a_in_HSE06_MHz": -0.33, "axial_b_MHz": {"HSE06": -6.68, "DD-PBE0": -6.92, "r²SCAN": -8.01, "PBEsol": -7.26}, "principal_values_in_HSE06_MHz": [-17.3, 9.27, -3.72], "quadrupole_coupling_eQVzz/h_MHz": {"HSE06": -7.0, "DD-PBE0": -6.87, "r²SCAN": -6.48, "PBEsol": -6.48}, "η_in_HSE06": 0.42}, {"nucleus": "¹⁷O", "count": 1, "place_Å": "1.01 1.23 1.00", "from_the_nearest_atom_with_the_most_spin_Å": 1.88, "neighbours": "1 Co at 1.88 Å, 1 Hf at 2.14 Å and 2 Zr at 2.15 to 2.30 Å", "spin_on_each_atom": {"HSE06": -0.069, "DD-PBE0": -0.056, "r²SCAN": -0.033, "PBEsol": -0.007}, "spin_in_its_sphere_in_HSE06": {"s": -0.001, "p": -0.061}, "isotropic_a_MHz": {"HSE06": 2.6, "DD-PBE0": 1.8, "r²SCAN": 1.81, "PBEsol": -0.01}, "core's_part_of_a_in_HSE06_MHz": -4.95, "axial_b_MHz": {"HSE06": 5.02, "DD-PBE0": 4.05, "r²SCAN": 2.73, "PBEsol": 2.61}, "principal_values_in_HSE06_MHz": [12.6, -2.95, -1.89], "axis_of_b_in_HSE06": "0.55 0.58 0.60", "quadrupole_coupling_eQVzz/h_MHz": {"HSE06": -5.56, "DD-PBE0": -5.45, "r²SCAN": -5.09, "PBEsol": -4.68}, "η_in_HSE06": 0.18}, {"nucleus": "¹⁷O", "count": 1, "place_Å": "-3.73 -1.09 -0.98", "from_the_nearest_atom_with_the_most_spin_Å": 4.01, "neighbours": "2 Hf at 2.01 to 2.23 Å and 1 Zr at 2.16 Å", "spin_on_each_atom": {"HSE06": 0.039, "DD-PBE0": 0.043, "r²SCAN": 0.05, "PBEsol": 0.056}, "spin_in_its_sphere_in_HSE06": {"s": 0.001, "p": 0.035}, "isotropic_a_MHz": {"HSE06": -4.05, "DD-PBE0": -3.9, "r²SCAN": -5.22, "PBEsol": -2.45}, "core's_part_of_a_in_HSE06_MHz": 2.9, "axial_b_MHz": {"HSE06": -3.63, "DD-PBE0": -3.92, "r²SCAN": -4.49, "PBEsol": -4.57}, "principal_values_in_HSE06_MHz": [-11.3, -0.46, -0.39], "axis_of_b_in_HSE06": "0.99 0.13 0.08", "quadrupole_coupling_eQVzz/h_MHz": {"HSE06": 1.72, "DD-PBE0": 1.68, "r²SCAN": 1.58, "PBEsol": 1.47}, "η_in_HSE06": 0.47}, {"nucleus": "⁹¹Zr", "count": 1, "place_Å": "-0.66 2.27 -2.75", "from_the_nearest_atom_with_the_most_spin_Å": 3.63, "neighbours": "7 O at 2.08 to 2.29 Å", "spin_on_each_atom": {"HSE06": 0.003, "DD-PBE0": 0.003, "r²SCAN": 0.003, "PBEsol": 0.003}, "spin_in_its_sphere_in_HSE06": {"s": 0.001, "p": 0.001, "d": 0.001}, "isotropic_a_MHz": {"HSE06": -2.41, "DD-PBE0": -2.67, "r²SCAN": -2.81, "PBEsol": -2.42}, "axial_b_MHz": {"HSE06": -0.58, "DD-PBE0": -0.67, "r²SCAN": -0.86, "PBEsol": -1.01}, "principal_values_in_HSE06_MHz": [-3.57, -1.91, -1.76], "axis_of_b_in_HSE06": "0.56 -0.53 0.64", "quadrupole_coupling_eQVzz/h_MHz": {"HSE06": 30.3, "DD-PBE0": 30.4, "r²SCAN": 30.2, "PBEsol": 30.4}, "η_in_HSE06": 0.4}, {"nucleus": "¹⁷⁷Hf", "count": 1, "place_Å": "-3.00 -2.77 -0.17", "from_the_nearest_atom_with_the_most_spin_Å": 4.09, "neighbours": "7 O at 2.01 to 2.55 Å", "spin_on_each_atom": {"HSE06": -0.006, "DD-PBE0": -0.006, "r²SCAN": -0.007, "PBEsol": -0.006}, "spin_in_its_sphere_in_HSE06": {"d": -0.005}, "isotropic_a_MHz": {"HSE06": -3.22, "DD-PBE0": -3.27, "r²SCAN": -3.52, "PBEsol": -3.28}, "axial_b_MHz": {"HSE06": -0.15, "DD-PBE0": -0.14, "r²SCAN": -0.18, "PBEsol": -0.12}, "principal_values_in_HSE06_MHz": [-3.51, -3.12, -3.02], "axis_of_b_in_HSE06": "0.57 0.74 -0.36"}], "agreement_between_methods": {"about": "Each is against HSE06. The overlap is 1 − Σ|s − s′|/Σ(|s| + |s′|) over all atoms, and is 1 where their spins are the same. The counts and the mean are over the shells above that have a principal value of 5 MHz or more in HSE06, and the mean is of the changes' sizes, in the principal value whose axis lies nearest to that of HSE06's largest. DD-PBE0 has nearly HSE06's share of exact exchange in this host, so their agreement is little test.", "DD-PBE0": {"overlap_of_the_atoms'_spins": 0.96, "shells_with_the_same_sign_of_a": "6 of 6", "same_strongest_shell": true, "mean_change_in_the_largest_principal_value_percent": 6}, "r²SCAN": {"overlap_of_the_atoms'_spins": 0.89, "shells_with_the_same_sign_of_a": "6 of 6", "same_strongest_shell": true, "mean_change_in_the_largest_principal_value_percent": 20}, "PBEsol": {"overlap_of_the_atoms'_spins": 0.82, "shells_with_the_same_sign_of_a": "5 of 6", "same_strongest_shell": true, "mean_change_in_the_largest_principal_value_percent": 31}}, "host_crystal": {"space_group": "Pc", "primitive_cell_Å": ["0.0000 5.0511 0.0000", "-0.0077 0.0000 5.0781", "5.2654 0.0000 -0.0080"], "supercell_matrix": [[-2, 1, -1], [1, -2, -1], [-1, -2, 1]], "nearest_image_Å": 12.5}, "run_times": ["a rough start in PBEsol or PBEsol+U, an HSE06 relaxation, and the couplings in HSE06 and then in the three other methods, in VASP (144 atoms): 32,546 s on 16 vCPUs (Intel Xeon).", "a rough start in PBEsol or PBEsol+U and an HSE06 relaxation of the other state, in VASP (144 atoms): 11,847 s on 16 vCPUs (AMD EPYC)."]}